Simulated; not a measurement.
{"formula": "BaMg2Ge2", "space_group": "I4/mmm", "property": "dilute substitutional solute", "of": {"solute": "Nb"}, "method": {"name": "r²SCAN supercell, relaxed in a fixed cell and corrected for its strain", "program": "dft", "known_error": "In pure non-magnetic metals, plain r²SCAN missed 22 measured heats of solution by 0.13 eV on average and up to 0.5, 32 changes of volume by 0.6 Å³ and up to 3.8, with transition metals' the worst, and 18 bindings with a vacancy by 0.07 eV and up to 0.2, and all three heats at saturation were 0.3 to 0.7 eV too high; no compound was checked."}, "notes": ["One atom of Nb took the place of one of Mg or Ba or Ge in a supercell of 50 atoms that repeats every 10.4 Å, and the atoms were relaxed in the fixed cell. Each of three unlike sites was calculated."], "caution": "Some of these results are doubtful; see the notes after them.", "values": {"replaces": "Mg", "heat_of_solution_from_its_element_eV": 0.25, "chemical_potential_of_the_replaced_atom_for_that_heat_from_its_element_eV": -0.44, "heat_of_solution_at_saturation_eV": 0.89, "change_of_volume_Å3_per_solute_atom": -4.0, "solute_moment_μB": 0.3}, "structure": {"cell": {"a": 4.666, "c": 11.353}, "sites": [["Ba", "2a", 0, 0, 0], ["Mg", "4d", 0, 0.5, 0.25], ["Ge", "4e", 0, 0, 0.3839]], "relaxed_in": "r²SCAN", "starting_structure": "a measured one from the Crystallography Open Database"}, "ground_state": {"method": "r²SCAN", "program": "dft", "energy_above_hull_meV_per_atom": 0, "magnetic_order": "none"}, "notes_on_the_results": {"notes": ["Its heat of solution on Mg is 0.25 eV, counted from bcc Nb (space group Im-3m). That is for the growth of the host that favours the solute most, with a chemical potential, counted from the element at 0 K, of −0.44 eV for Mg, in equilibrium with solid BaGe₂ from the Materials Project. The heat would be 2.83 eV on Ba and 3.05 eV on Ge, in the growth that favours each. So those differences needn't be site preferences. The Nb prefers the site of Mg to that of Ba by 2.96 eV where the host is grown poorest in Mg, the site of Mg to that of Ba by 2.58 eV where it is poorest in Ba, and the site of Mg to that of Ge by 2.62 eV where it is poorest in Ge. At saturation the heat on Mg is 0.89 eV, with chemical potentials, counted from the elements at 0 K, of −0.64 eV for Nb and −0.44 eV for Mg, in equilibrium with solid BaMgGe from the Materials Project, solid BaGe₂ from the Materials Project and solid Nb₅Ge₃ from Alexandria. That heat depends on how stable solid Nb₅Ge₃ really is, for which only a predicted structure was used. The higher the heat at saturation, the less dissolves.", "With the Nb on Mg, relaxing moves the nearest atoms: 4 Ge by 0.17 Å inwards; 4 Mg by 0.02 Å inwards. The Nb stays on the site, and as nearest neighbours has 4 Ge at 2.62 Å and 4 Mg at 3.28 Å. By the cell's stress and the host's bulk modulus, each atom of Nb would shrink the crystal by 4.0 Å³, or 16% of a mean atom's volume. The Nb has a moment of 0.32 μB. A real solute's may fluctuate or be screened, which this calculation can't show, and its size and heat depend on it. The cell has a net moment of 0.75 μB, along the solute's.", "On Ba the Nb would change the volume by −11.2 Å³, ends 1.25 Å off the site, has a moment of 1.71 μB, and has 4 Ge at 2.82 Å and 2 Mg at 3.06 to 3.08 Å. On Ge it would change the volume by +13.1 Å³, has a moment of 1.89 μB, and has 1 Ge at 2.57 Å and 4 Mg at 2.99 Å.", "No site between the atoms was calculated. Each cell was relaxed again after the Nb had been pushed 0.3 Å off its place, so that no symmetry could hold it. That lowered the cell's energy by 0.61 eV for the lone Nb on Ba, and the results above are for that form. A lower form may still have been missed. Zero-point motion and the entropy of vibrations are left out."]}, "run_times": {"this_property": ["Choice of a supercell: 3 s on 16 vCPUs (AMD EPYC).", "r²SCAN single point, 11 runs: from 25 s (5 atoms, 1,500 k-points) to 16 min (50 atoms, 150 k-points, spin-polarised) on 16 vCPUs (AMD EPYC), summing to 51 min.", "r²SCAN relaxation in a fixed cell, 13 runs (50 atoms, 18 k-points): from 28 s (4 steps) to 3.7 min (spin-polarised, 8 steps) on 16 vCPUs (AMD EPYC), summing to 21 min.", "Together these used 19 vCPU-hours.", "Its runs, timed or not, include those on the perfect crystal, but not any shared ones behind its elements' energies and its competing phases."]}}